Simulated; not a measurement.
{"formula": "SrPb2Sn3Te6", "space_group": "C2/m", "property": "relaxed structure and formation energy", "method": {"name": "r²SCAN+rVV10", "program": "dft"}, "notes": ["A learned potential took the relaxation's first steps, and DFT finished it. No distortion of lower symmetry was looked for, except any that an order of spins or orbitals brings, so the crystal may be unstable against one.", "The values with spin–orbit coupling rest on a further run, with no atom moved. All the others leave it out. In our tests on four compounds of Pb, formation energies lay 0.12 eV per atom below measured enthalpies on average without the coupling, and 0.03 below with it.", "The hull is built from a list of measured and predicted phases of these elements, in the same method. Most of those were relaxed by a learned potential and then loosely by DFT, which in a few left the potential's cell as it was.", "Without spin–orbit coupling, which lowers free atoms of Tl, Pb, Bi and Po, the cohesive energy is too high.", "A label such as Sn1 counts that element's sites, in the structure's order.", "The formation energy is relative to fcc Sr (ferromagnetic in r²SCAN+rVV10, unlike the real metal; the moments lower that metal by about 8 meV per Sr atom), fcc Pb, grey Sn and trigonal Te.", "Our list of phases has no other structure of this formula, so none was compared.", "Its two gaps alone don't show whether spin–orbit coupling has inverted the bands.", "Without spin–orbit coupling, the gap in r²SCAN+rVV10 of a compound of Pb, Bi or Po can be far wider than the real one, as it is in PbTe and Bi₂Te₃.", "With spin–orbit coupling a gap in r²SCAN+rVV10 is usually too narrow, unless the bands are inverted, so it needn't be nearer the real one than the gap without."], "values": {"formation_energy_eV_per_atom": -0.619, "energy_above_hull_meV_per_atom": 26, "cohesive_energy_eV_per_atom": 3.42, "band_gap_eV": 0.91, "gap_is_direct": false, "least_direct_gap_eV": 0.94, "density_g_per_cm3": 6.69, "volume_Å3_per_atom": 33.59, "magnetic_order": "none", "formation_energy_with_spin_orbit_eV_per_atom": -0.583, "band_gap_with_spin_orbit_eV": 0.42, "least_direct_gap_with_spin_orbit_eV": 0.47, "dimensions_of_bonding": 3, "is_polar": false, "nearest_neighbours_Å": {"Sn–Te": 3.16, "Pb–Te": 3.25, "Sr–Te": 3.28}, "neighbours": {"Sr": "6 Te (4 at 3.28 and 2 at 3.30 Å) [SrTe₆ octahedron]", "Pb": "6 Te (1 at 3.25 and 5 at 3.26 Å) [PbTe₆ octahedron]", "Sn1 and Sn2": "6 Te at 3.16 to 3.20 Å [SnTe₆ octahedron]", "Te1": "3 Sn (2 at 3.19 and 1 at 3.20 Å) and 3 Pb (1 at 3.25 and 2 at 3.26 Å)", "Te2": "3 Sn (1 at 3.16 and 2 at 3.20 Å), 2 Pb at 3.26 Å and 1 Sr at 3.30 Å", "Te3": "3 Sn (2 at 3.17 and 1 at 3.20 Å), 1 Pb at 3.26 Å and 2 Sr at 3.28 Å"}, "lowest_mixture_of_other_formulas": [{"formula": "SnTe", "space_group": "Fm-3m", "share_of_atoms": 0.5, "formation_energy_eV_per_atom": -0.283, "structure_is_from": "the Materials Project"}, {"formula": "PbTe", "space_group": "Fm-3m", "share_of_atoms": 0.333, "formation_energy_eV_per_atom": -0.489, "structure_is_from": "the Materials Project"}, {"formula": "SrTe", "space_group": "Fm-3m", "share_of_atoms": 0.167, "formation_energy_eV_per_atom": -2.04, "structure_is_from": "the Materials Project"}], "energy_above_that_mixture_meV_per_atom": 26}, "structure": {"cell": {"a": 19.908, "b": 4.555, "c": 9.14, "beta": 103.43}, "sites": [["Sr", "2a", 0, 0, 0], ["Pb", "4i", 0.333, 0, 0.6666], ["Sn", "2c", 0, 0, 0.5], ["Sn", "4i", 0.3335, 0, 0.1682], ["Te", "4i", 0.1654, 0, 0.5875], ["Te", "4i", 0.1702, 0, 0.0797], ["Te", "4i", 0.4985, 0, 0.2575]], "relaxed_in": "r²SCAN+rVV10", "before_relaxation": {"source": "a calculated one from the Alexandria database", "space_group": "C2/m", "cell": {"a": 20.106, "b": 4.606, "c": 9.217, "beta": 103.41}, "sites": [["Sr", "2a", 0, 0, 0], ["Pb", "4i", 0.3332, 0, 0.6673], ["Sn", "2c", 0, 0, 0.5], ["Sn", "4i", 0.3337, 0, 0.1683], ["Te", "4i", 0.1655, 0, 0.5875], ["Te", "4i", 0.1701, 0, 0.0793], ["Te", "4i", 0.4983, 0, 0.2571]]}}, "notes_on_the_results": {"notes": ["Through its 6 Te, Sr shares edges with 2 Sr, 4 Pb and 6 Sn, and corners with 6 Sn. Through its 6 Te, Pb shares edges with 2 Sr, 4 Pb and 6 Sn, and corners with 6 Sn. Through its 6 Te, Sn1 shares edges with 2 Sr, 4 Pb and 6 Sn, and corners with 4 Sr and 2 Pb. Through its 6 Te, Sn2 shares edges with 2 Sr, 4 Pb and 6 Sn, and corners with 1 Sr and 5 Pb.", "No moments survive from a start with parallel spins.", "The band gap is indirect, from a point near k = (0.42, 0, −0.12) to a point near k = (0.97, 0.45, 0). The least direct gap lies at a point near k = (0.42, 0, −0.11). Here k is in the reciprocal axes of the conventional cell."], "on_the_method": {"known_error": "On compounds with a large volume per atom in our tests, it missed measured formation enthalpies by 0.06 eV per atom and volumes by 1.7% on average. Its competing phases and elements may have used any of our builds. Put on one zero, their energies agreed within 0.13 meV per atom in nine of ten, but about one magnetic run in fifty ended in another state."}}, "run_times": {"relaxation_and_ground_state": ["The learned potential PET-MAD, first guess at the structure, which DFT may not use (12 atoms): 11 s on 4 vCPUs (AMD EPYC).", "r²SCAN+rVV10 single point, 2 runs (12 atoms): 10 s (25 k-points) and 28 s (24 k-points, spin-polarised) on 4 vCPUs (Intel Xeon).", "r²SCAN+rVV10 single point (12 atoms, 96 k-points): 11 s on 16 vCPUs (Intel Xeon).", "r²SCAN+rVV10 relaxation, 2 runs (12 atoms): 9 s (24 k-points, 6 steps) and 19 s (96 k-points, 5 steps) on 16 vCPUs (Intel Xeon).", "r²SCAN+rVV10 single point with band energies, 4 runs (12 atoms, 24 k-points): from 11 s (bands at 51 k-points) to 22 s (bands at 75 k-points) on 16 vCPUs (Intel Xeon), summing to 65 s.", "r²SCAN+rVV10+SOC single point with band energies, 2 runs (12 atoms, 25 k-points): 23 s (bands at 13 k-points) and 57 s (with a search for the band edges over many further k-points) on 16 vCPUs (Intel Xeon).", "Together these used 52 vCPU-minutes."]}}